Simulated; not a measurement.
{"formula": "NaCaMn2(HPO4)2(PO4)", "space_group": "C2/c", "property": "infrared spectrum", "method": {"name": "r²SCAN+U (U = 1.7 eV on Mn), from the harmonic vibrations at Γ and the Born charges, with those charges from Berry phases, and with the electronic permittivity in HSE06", "program": "dft", "known_error": "In our tests of r²SCAN on 200 measured infrared and Raman lines of 41 crystals, half of the frequencies were within 1.6% and nine in ten within 7%, soft ones worst, but no intensity was compared with a measurement; none of those tests was on a magnet."}, "notes": ["In our tests HSE06's electronic permittivity was 5% below the measured one in MnO, and 7 to 25% below PBEsol+U's in four oxides.", "By symmetry, the optical modes are 30Ag + 33Bg, seen in Raman spectra alone; and 29Au + 31Bu, seen in infrared spectra alone.", "Only a few kinds of bond are examined in naming a mode's motion, so it may also stretch others.", "The lines are at their harmonic, transverse frequencies. Stability away from Γ wasn't calculated. Intensities are areas, averaged over directions and for a mole of the formula as it's written. A relative one has the largest as 100, and is null where symmetry forbids the line. Brackets give the direction of the field that is absorbed. Only the main shares of the kinetic energy are given.", "The remaining notes are on the crystal's structure and ground state.", "In our tests on oxides of divalent Mn or Ni, the gap in r²SCAN with a U was mostly too narrow, by up to 1.8 eV.", "r²SCAN+U can choose the wrong magnetic order, or give one to a crystal that really has none."], "caution": "Some of these results are doubtful; see the notes after them.", "values": {"infrared_active_lines": 60, "strongest_line_cm-1": 2597, "its_intensity_km_per_mol": 7399, "total_intensity_km_per_mol": 21543, "highest_polar_longitudinal_frequency_cm-1": 2711, "lines": [{"frequency_cm-1": 94, "symmetry": "Bg", "relative_intensity": null, "raman_active": true, "kinetic_energy": "Ca 41%, O 40%"}, {"frequency_cm-1": 96, "symmetry": "Bu (⊥ b)", "relative_intensity": 0, "raman_active": false, "kinetic_energy": "O 36%, Ca 27%, Na 19%"}, {"frequency_cm-1": 100, "symmetry": "Ag", "relative_intensity": null, "raman_active": true, "kinetic_energy": "Na 71%, O 20%"}, {"frequency_cm-1": 101, "symmetry": "Au (∥ b)", "relative_intensity": 0, "raman_active": false, "kinetic_energy": "Mn 50%, O 27%"}, {"frequency_cm-1": 107, "symmetry": "Bg", "relative_intensity": null, "raman_active": true, "kinetic_energy": "O 33%, Mn 26%, Na 21%"}, {"frequency_cm-1": 109, "symmetry": "Au (∥ b)", "relative_intensity": 0, "raman_active": false, "kinetic_energy": "Na 64%, O 26%"}, {"frequency_cm-1": 110, "symmetry": "Ag", "relative_intensity": null, "raman_active": true, "kinetic_energy": "Mn 38%, O 36%, P 16%"}, {"frequency_cm-1": 113, "symmetry": "Bu (⊥ b)", "relative_intensity": 0, "raman_active": false, "kinetic_energy": "Na 71%"}, {"frequency_cm-1": 114, "symmetry": "Ag", "relative_intensity": null, "raman_active": true, "kinetic_energy": "O 37%, Mn 29%, P 18%"}, {"frequency_cm-1": 120, "symmetry": "Bg", "relative_intensity": null, "raman_active": true, "kinetic_energy": "Mn 32%, O 28%, Na 27%"}, {"frequency_cm-1": 121, "symmetry": "Au (∥ b)", "relative_intensity": 0, "raman_active": false, "kinetic_energy": "O 53%, Mn 24%"}, {"frequency_cm-1": 126, "symmetry": "Bu (⊥ b)", "relative_intensity": 1, "raman_active": false, "kinetic_energy": "O 75%"}, {"frequency_cm-1": 127, "symmetry": "Bg", "relative_intensity": null, "raman_active": true, "kinetic_energy": "O 59%, P 20%"}, {"frequency_cm-1": 139, "symmetry": "Ag", "relative_intensity": null, "raman_active": true, "kinetic_energy": "O 63%, Mn 15%"}, {"frequency_cm-1": 140, "symmetry": "Bg", "relative_intensity": null, "raman_active": true, "kinetic_energy": "Na 27%, O 27%, Mn 26%"}, {"frequency_cm-1": 140, "symmetry": "Au (∥ b)", "relative_intensity": 0, "raman_active": false, "kinetic_energy": "O 64%"}, {"frequency_cm-1": 145, "symmetry": "Bu (⊥ b)", "relative_intensity": 0, "raman_active": false, "kinetic_energy": "O 41%, Mn 19%, Na 17%"}, {"frequency_cm-1": 148, "symmetry": "Bg", "relative_intensity": null, "raman_active": true, "kinetic_energy": "O 37%, Mn 25%, Na 18%"}, {"frequency_cm-1": 152, "symmetry": "Ag", "relative_intensity": null, "raman_active": true, "kinetic_energy": "O 38%, Mn 37%"}, {"frequency_cm-1": 160, "symmetry": "Au (∥ b)", "relative_intensity": 0, "raman_active": false, "kinetic_energy": "O 61%, Mn 31%"}, {"frequency_cm-1": 162, "symmetry": "Bg", "relative_intensity": null, "raman_active": true, "kinetic_energy": "O 62%, Mn 18%"}, {"frequency_cm-1": 164, "symmetry": "Bu (⊥ b)", "relative_intensity": 0, "raman_active": false, "kinetic_energy": "O 47%, Mn 26%"}, {"frequency_cm-1": 166, "symmetry": "Ag", "relative_intensity": null, "raman_active": true, "kinetic_energy": "Mn 54%, O 37%"}, {"frequency_cm-1": 169, "symmetry": "Bg", "relative_intensity": null, "raman_active": true, "kinetic_energy": "O 72%", "motion": "turns HPO₄ groups"}, {"frequency_cm-1": 174, "symmetry": "Bg", "relative_intensity": null, "raman_active": true, "kinetic_energy": "O 54%, P 28%", "motion": "shifts HPO₄ groups"}, {"frequency_cm-1": 178, "symmetry": "Bu (⊥ b)", "relative_intensity": 2, "raman_active": false, "kinetic_energy": "O 57%, Mn 30%"}, {"frequency_cm-1": 182, "symmetry": "Au (∥ b)", "relative_intensity": 1, "raman_active": false, "kinetic_energy": "O 66%, P 24%"}, {"frequency_cm-1": 186, "symmetry": "Ag", "relative_intensity": null, "raman_active": true, "kinetic_energy": "O 61%"}, {"frequency_cm-1": 197, "symmetry": "Bu (⊥ b)", "relative_intensity": 2, "raman_active": false, "kinetic_energy": "O 68%"}, {"frequency_cm-1": 199, "symmetry": "Au (∥ b)", "relative_intensity": 4, "raman_active": false, "kinetic_energy": "O 52%, Ca 19%, Mn 15%"}, {"frequency_cm-1": 203, "symmetry": "Bu (⊥ b)", "relative_intensity": 1, "raman_active": false, "kinetic_energy": "O 55%, Mn 22%"}, {"frequency_cm-1": 205, "symmetry": "Bg", "relative_intensity": null, "raman_active": true, "kinetic_energy": "O 53%, Mn 30%"}, {"frequency_cm-1": 207, "symmetry": "Ag", "relative_intensity": null, "raman_active": true, "kinetic_energy": "O 60%, P 20%"}, {"frequency_cm-1": 217, "symmetry": "Ag", "relative_intensity": null, "raman_active": true, "kinetic_energy": "O 58%, Mn 17%"}, {"frequency_cm-1": 220, "symmetry": "Au (∥ b)", "relative_intensity": 0, "raman_active": false, "kinetic_energy": "O 85%"}, {"frequency_cm-1": 226, "symmetry": "Bg", "relative_intensity": null, "raman_active": true, "kinetic_energy": "O 38%, Mn 37%"}, {"frequency_cm-1": 231, "symmetry": "Bu (⊥ b)", "relative_intensity": 3, "raman_active": false, "kinetic_energy": "O 47%, Mn 25%, Ca 16%"}, {"frequency_cm-1": 237, "symmetry": "Au (∥ b)", "relative_intensity": 0, "raman_active": false, "kinetic_energy": "Mn 48%, Ca 27%, O 20%"}, {"frequency_cm-1": 239, "symmetry": "Bu (⊥ b)", "relative_intensity": 0, "raman_active": false, "kinetic_energy": "O 51%, Mn 20%, P 17%"}, {"frequency_cm-1": 241, "symmetry": "Bg", "relative_intensity": null, "raman_active": true, "kinetic_energy": "O 48%, Na 27%"}, {"frequency_cm-1": 242, "symmetry": "Ag", "relative_intensity": null, "raman_active": true, "kinetic_energy": "O 44%, Mn 28%, Ca 24%"}, {"frequency_cm-1": 243, "symmetry": "Bu (⊥ b)", "relative_intensity": 0, "raman_active": false, "kinetic_energy": "O 31%, Na 28%, Mn 19%"}, {"frequency_cm-1": 248, "symmetry": "Au (∥ b)", "relative_intensity": 2, "raman_active": false, "kinetic_energy": "O 55%, Mn 33%", "motion": "stretches Mn–O"}, {"frequency_cm-1": 256, "symmetry": "Bu (⊥ b)", "relative_intensity": 5, "raman_active": false, "kinetic_energy": "O 61%"}, {"frequency_cm-1": 260, "symmetry": "Bg", "relative_intensity": null, "raman_active": true, "kinetic_energy": "O 44%, Na 39%"}, {"frequency_cm-1": 268, "symmetry": "Bg", "relative_intensity": null, "raman_active": true, "kinetic_energy": "O 56%, Mn 19%", "motion": "stretches Mn–O"}, {"frequency_cm-1": 269, "symmetry": "Ag", "relative_intensity": null, "raman_active": true, "kinetic_energy": "O 69%, Mn 19%", "motion": "stretches Mn–O"}, {"frequency_cm-1": 271, "symmetry": "Au (∥ b)", "relative_intensity": 4, "raman_active": false, "kinetic_energy": "O 52%, Mn 32%", "motion": "stretches Mn–O"}, {"frequency_cm-1": 274, "symmetry": "Ag", "relative_intensity": null, "raman_active": true, "kinetic_energy": "O 61%, Mn 22%, P 16%"}, {"frequency_cm-1": 275, "symmetry": "Bu (⊥ b)", "relative_intensity": 2, "raman_active": false, "kinetic_energy": "O 47%, Ca 35%"}, {"frequency_cm-1": 284, "symmetry": "Bg", "relative_intensity": null, "raman_active": true, "kinetic_energy": "O 62%, Mn 23%", "motion": "stretches Mn–O"}, {"frequency_cm-1": 295, "symmetry": "Ag", "relative_intensity": null, "raman_active": true, "kinetic_energy": "O 85%", "motion": "turns HPO₄ groups"}, {"frequency_cm-1": 297, "symmetry": "Bu (⊥ b)", "relative_intensity": 3, "raman_active": false, "kinetic_energy": "O 48%, Mn 27%, P 19%", "motion": "stretches Mn–O"}, {"frequency_cm-1": 298, "symmetry": "Bg", "relative_intensity": null, "raman_active": true, "kinetic_energy": "O 45%, Ca 40%"}, {"frequency_cm-1": 300, "symmetry": "Au (∥ b)", "relative_intensity": 0, "raman_active": false, "kinetic_energy": "O 66%"}, {"frequency_cm-1": 325, "symmetry": "Bu (⊥ b)", "relative_intensity": 0, "raman_active": false, "kinetic_energy": "O 83%"}, {"frequency_cm-1": 342, "symmetry": "Bg", "relative_intensity": null, "raman_active": true, "kinetic_energy": "O 77%"}, {"frequency_cm-1": 383, "symmetry": "Bu (⊥ b)", "relative_intensity": 0, "raman_active": false, "kinetic_energy": "O 96%", "motion": "bends HPO₄ groups"}, {"frequency_cm-1": 386, "symmetry": "Au (∥ b)", "relative_intensity": 0, "raman_active": false, "kinetic_energy": "O 96%", "motion": "bends HPO₄ groups"}, {"frequency_cm-1": 386, "symmetry": "Ag", "relative_intensity": null, "raman_active": true, "kinetic_energy": "O 97%", "motion": "bends HPO₄ groups"}, {"frequency_cm-1": 395, "symmetry": "Bg", "relative_intensity": null, "raman_active": true, "kinetic_energy": "O 95%", "motion": "bends HPO₄ groups"}, {"frequency_cm-1": 418, "symmetry": "Ag", "relative_intensity": null, "raman_active": true, "kinetic_energy": "O 98%", "motion": "bends PO₄ groups"}, {"frequency_cm-1": 425, "symmetry": "Au (∥ b)", "relative_intensity": 0, "raman_active": false, "kinetic_energy": "O 97%", "motion": "bends PO₄ groups"}, {"frequency_cm-1": 448, "symmetry": "Bg", "relative_intensity": null, "raman_active": true, "kinetic_energy": "O 94%", "motion": "bends HPO₄ groups"}, {"frequency_cm-1": 449, "symmetry": "Ag", "relative_intensity": null, "raman_active": true, "kinetic_energy": "O 94%", "motion": "bends HPO₄ groups"}, {"frequency_cm-1": 455, "symmetry": "Bu (⊥ b)", "relative_intensity": 4, "raman_active": false, "kinetic_energy": "O 91%", "motion": "bends HPO₄ groups"}, {"frequency_cm-1": 464, "symmetry": "Au (∥ b)", "relative_intensity": 2, "raman_active": false, "kinetic_energy": "O 95%"}, {"frequency_cm-1": 469, "symmetry": "Ag", "relative_intensity": null, "raman_active": true, "kinetic_energy": "O 96%", "motion": "bends PO₄ groups"}, {"frequency_cm-1": 477, "symmetry": "Au (∥ b)", "relative_intensity": 0, "raman_active": false, "kinetic_energy": "O 96%"}, {"frequency_cm-1": 521, "symmetry": "Bu (⊥ b)", "relative_intensity": 2, "raman_active": false, "kinetic_energy": "O 72%, P 26%", "motion": "bends HPO₄ groups"}, {"frequency_cm-1": 531, "symmetry": "Bg", "relative_intensity": null, "raman_active": true, "kinetic_energy": "O 72%, P 26%"}, {"frequency_cm-1": 536, "symmetry": "Ag", "relative_intensity": null, "raman_active": true, "kinetic_energy": "O 70%, P 27%", "motion": "bends HPO₄ groups"}, {"frequency_cm-1": 536, "symmetry": "Au (∥ b)", "relative_intensity": 1, "raman_active": false, "kinetic_energy": "O 74%, P 24%", "motion": "bends HPO₄ groups"}, {"frequency_cm-1": 539, "symmetry": "Bu (⊥ b)", "relative_intensity": 0, "raman_active": false, "kinetic_energy": "O 72%, P 26%"}, {"frequency_cm-1": 541, "symmetry": "Bg", "relative_intensity": null, "raman_active": true, "kinetic_energy": "O 77%, P 21%", "motion": "bends HPO₄ groups"}, {"frequency_cm-1": 546, "symmetry": "Bu (⊥ b)", "relative_intensity": 5, "raman_active": false, "kinetic_energy": "O 74%, P 23%", "motion": "bends HPO₄ groups"}, {"frequency_cm-1": 551, "symmetry": "Ag", "relative_intensity": null, "raman_active": true, "kinetic_energy": "O 77%, P 22%", "motion": "bends HPO₄ groups"}, {"frequency_cm-1": 562, "symmetry": "Au (∥ b)", "relative_intensity": 1, "raman_active": false, "kinetic_energy": "O 76%, P 23%", "motion": "bends HPO₄ groups"}, {"frequency_cm-1": 563, "symmetry": "Au (∥ b)", "relative_intensity": 2, "raman_active": false, "kinetic_energy": "O 76%, P 20%", "motion": "bends HPO₄ groups"}, {"frequency_cm-1": 563, "symmetry": "Bg", "relative_intensity": null, "raman_active": true, "kinetic_energy": "O 78%, P 19%", "motion": "bends HPO₄ groups"}, {"frequency_cm-1": 568, "symmetry": "Bg", "relative_intensity": null, "raman_active": true, "kinetic_energy": "O 75%, P 21%", "motion": "bends HPO₄ groups"}, {"frequency_cm-1": 574, "symmetry": "Bu (⊥ b)", "relative_intensity": 0, "raman_active": false, "kinetic_energy": "O 80%, P 16%", "motion": "bends HPO₄ groups"}, {"frequency_cm-1": 575, "symmetry": "Ag", "relative_intensity": null, "raman_active": true, "kinetic_energy": "O 79%, P 17%", "motion": "bends HPO₄ groups"}, {"frequency_cm-1": 592, "symmetry": "Au (∥ b)", "relative_intensity": 0, "raman_active": false, "kinetic_energy": "O 80%, P 20%", "motion": "bends PO₄ groups"}, {"frequency_cm-1": 601, "symmetry": "Ag", "relative_intensity": null, "raman_active": true, "kinetic_energy": "O 81%, P 17%", "motion": "bends PO₄ groups"}, {"frequency_cm-1": 610, "symmetry": "Bu (⊥ b)", "relative_intensity": 0, "raman_active": false, "kinetic_energy": "O 77%, P 21%", "motion": "bends PO₄ groups"}, {"frequency_cm-1": 613, "symmetry": "Bg", "relative_intensity": null, "raman_active": true, "kinetic_energy": "O 78%, P 20%", "motion": "bends PO₄ groups"}, {"frequency_cm-1": 855, "symmetry": "Ag", "relative_intensity": null, "raman_active": true, "kinetic_energy": "H 78%, O 16%", "motion": "bends HPO₄ groups"}, {"frequency_cm-1": 857, "symmetry": "Bu (⊥ b)", "relative_intensity": 9, "raman_active": false, "kinetic_energy": "O 45%, H 36%, P 19%", "motion": "stretches P–O"}, {"frequency_cm-1": 859, "symmetry": "Bg", "relative_intensity": null, "raman_active": true, "kinetic_energy": "O 70%, P 29%", "motion": "stretches P–O"}, {"frequency_cm-1": 865, "symmetry": "Bu (⊥ b)", "relative_intensity": 6, "raman_active": false, "kinetic_energy": "H 62%, O 26%", "motion": "bends HPO₄ groups"}, {"frequency_cm-1": 868, "symmetry": "Au (∥ b)", "relative_intensity": 0, "raman_active": false, "kinetic_energy": "O 73%, P 25%", "motion": "stretches P–O"}, {"frequency_cm-1": 875, "symmetry": "Ag", "relative_intensity": null, "raman_active": true, "kinetic_energy": "O 60%, P 20%, H 20%", "motion": "stretches P–O"}, {"frequency_cm-1": 902, "symmetry": "Au (∥ b)", "relative_intensity": 0, "raman_active": false, "kinetic_energy": "H 92%", "motion": "bends HPO₄ groups"}, {"frequency_cm-1": 925, "symmetry": "Bg", "relative_intensity": null, "raman_active": true, "kinetic_energy": "H 92%", "motion": "bends HPO₄ groups"}, {"frequency_cm-1": 943, "symmetry": "Ag", "relative_intensity": null, "raman_active": true, "kinetic_energy": "O 99%", "motion": "stretches P–O symmetrically"}, {"frequency_cm-1": 946, "symmetry": "Au (∥ b)", "relative_intensity": 0, "raman_active": false, "kinetic_energy": "O 97%", "motion": "stretches P–O symmetrically"}, {"frequency_cm-1": 958, "symmetry": "Bg", "relative_intensity": null, "raman_active": true, "kinetic_energy": "O 67%, P 31%", "motion": "stretches P–O"}, {"frequency_cm-1": 963, "symmetry": "Bu (⊥ b)", "relative_intensity": 19, "raman_active": false, "kinetic_energy": "O 72%, P 28%", "motion": "stretches P–O"}, {"frequency_cm-1": 978, "symmetry": "Ag", "relative_intensity": null, "raman_active": true, "kinetic_energy": "O 73%, P 26%", "motion": "stretches P–O"}, {"frequency_cm-1": 982, "symmetry": "Au (∥ b)", "relative_intensity": 16, "raman_active": false, "kinetic_energy": "O 73%, P 26%", "motion": "stretches P–O"}, {"frequency_cm-1": 1007, "symmetry": "Bg", "relative_intensity": null, "raman_active": true, "kinetic_energy": "O 66%, P 34%", "motion": "stretches P–O"}, {"frequency_cm-1": 1014, "symmetry": "Bu (⊥ b)", "relative_intensity": 19, "raman_active": false, "kinetic_energy": "O 60%, P 40%", "motion": "stretches P–O antisymmetrically"}, {"frequency_cm-1": 1016, "symmetry": "Bg", "relative_intensity": null, "raman_active": true, "kinetic_energy": "O 63%, P 35%", "motion": "stretches P–O"}, {"frequency_cm-1": 1028, "symmetry": "Au (∥ b)", "relative_intensity": 9, "raman_active": false, "kinetic_energy": "O 66%, P 34%", "motion": "stretches P–O"}, {"frequency_cm-1": 1033, "symmetry": "Bu (⊥ b)", "relative_intensity": 0, "raman_active": false, "kinetic_energy": "O 67%, P 32%", "motion": "stretches P–O"}, {"frequency_cm-1": 1047, "symmetry": "Ag", "relative_intensity": null, "raman_active": true, "kinetic_energy": "O 64%, P 35%", "motion": "stretches P–O"}, {"frequency_cm-1": 1069, "symmetry": "Bu (⊥ b)", "relative_intensity": 16, "raman_active": false, "kinetic_energy": "O 58%, P 42%", "motion": "stretches P–O antisymmetrically"}, {"frequency_cm-1": 1082, "symmetry": "Au (∥ b)", "relative_intensity": 5, "raman_active": false, "kinetic_energy": "O 56%, P 43%", "motion": "stretches P–O antisymmetrically"}, {"frequency_cm-1": 1084, "symmetry": "Bg", "relative_intensity": null, "raman_active": true, "kinetic_energy": "O 57%, P 42%", "motion": "stretches P–O antisymmetrically"}, {"frequency_cm-1": 1085, "symmetry": "Ag", "relative_intensity": null, "raman_active": true, "kinetic_energy": "O 58%, P 42%", "motion": "stretches P–O antisymmetrically"}, {"frequency_cm-1": 1096, "symmetry": "Bu (⊥ b)", "relative_intensity": 3, "raman_active": false, "kinetic_energy": "O 56%, P 43%", "motion": "stretches P–O antisymmetrically"}, {"frequency_cm-1": 1111, "symmetry": "Ag", "relative_intensity": null, "raman_active": true, "kinetic_energy": "O 55%, P 44%", "motion": "stretches P–O antisymmetrically"}, {"frequency_cm-1": 1117, "symmetry": "Au (∥ b)", "relative_intensity": 10, "raman_active": false, "kinetic_energy": "O 58%, P 41%", "motion": "stretches P–O antisymmetrically"}, {"frequency_cm-1": 1148, "symmetry": "Bg", "relative_intensity": null, "raman_active": true, "kinetic_energy": "O 57%, P 41%", "motion": "stretches P–O antisymmetrically"}, {"frequency_cm-1": 1364, "symmetry": "Bg", "relative_intensity": null, "raman_active": true, "kinetic_energy": "H 93%", "motion": "bends HPO₄ groups"}, {"frequency_cm-1": 1366, "symmetry": "Bu (⊥ b)", "relative_intensity": 4, "raman_active": false, "kinetic_energy": "H 94%", "motion": "bends HPO₄ groups"}, {"frequency_cm-1": 1393, "symmetry": "Au (∥ b)", "relative_intensity": 0, "raman_active": false, "kinetic_energy": "H 94%", "motion": "bends HPO₄ groups"}, {"frequency_cm-1": 1401, "symmetry": "Ag", "relative_intensity": null, "raman_active": true, "kinetic_energy": "H 94%", "motion": "bends HPO₄ groups"}, {"frequency_cm-1": 2527, "symmetry": "Bu (⊥ b)", "relative_intensity": 16, "raman_active": false, "kinetic_energy": "H 92%", "motion": "stretches O–H"}, {"frequency_cm-1": 2553, "symmetry": "Ag", "relative_intensity": null, "raman_active": true, "kinetic_energy": "H 92%", "motion": "stretches O–H"}, {"frequency_cm-1": 2555, "symmetry": "Bg", "relative_intensity": null, "raman_active": true, "kinetic_energy": "H 91%", "motion": "stretches O–H"}, {"frequency_cm-1": 2597, "symmetry": "Au (∥ b)", "relative_intensity": 100, "raman_active": false, "kinetic_energy": "H 92%", "motion": "stretches O–H"}]}, "structure": {"cell": {"a": 12.523, "b": 12.452, "c": 6.719, "beta": 115.32}, "sites": [["Na", "4e", 0, 0.052, 0.25], ["Ca", "4e", 0, 0.7131, 0.25], ["Mn", "8f", 0.2184, 0.1631, 0.6408], ["H", "8f", 0.1265, 0.5006, 0.8008], ["P", "4e", 0, 0.3099, 0.25], ["P", "8f", 0.2133, 0.1038, 0.1149], ["O", "8f", 0.0451, 0.2373, 0.4565], ["O", "8f", 0.0984, 0.3821, 0.2411], ["O", "8f", 0.1487, 0.0021, 0.5939], ["O", "8f", 0.1527, 0.4223, 0.8402], ["O", "8f", 0.1601, 0.1691, 0.902], ["O", "8f", 0.2171, 0.1704, 0.3082]], "relaxed_in": "r²SCAN+U (U = 1.7 eV on Mn)", "starting_structure": "a measured one from the Crystallography Open Database"}, "ground_state": {"method": "r²SCAN+U", "program": "dft", "energy_above_hull_meV_per_atom": 0, "magnetic_order": "antiferromagnetic"}, "notes_on_the_results": {"notes": ["The Born charges, as means over directions and each element's atoms, are 1.14 for Na, 2.48 for Ca, 2.42 for Mn, 0.91 for H, 3.49 for P and −1.73 for O. A line's dipole needn't follow from the mean Born charges, since their principal values run from 0.28 to 2.14 for H and from −2.88 to −0.92 for O.", "A proton lies in a short hydrogen bond, which harmonic vibrations describe poorly."]}, "run_times": {"this_property": ["r²SCAN+U finite-difference Γ-point phonons with their ground state (84 atoms, 12 k-points, spin-polarised): 66 min on 16 vCPUs (Intel Xeon).", "r²SCAN+U single point with Berry-phase polarisation, 64 runs (84 atoms, 16 k-points, spin-polarised): 33 s to 3.0 min each on 16 vCPUs, summing to 96 min.", "HSE06 single point (84 atoms, 4 k-points, spin-polarised): 58 s on 16 vCPUs (AMD EPYC).", "HSE06 DFPT permittivity and Born charges with their ground state (84 atoms, 4 k-points, further k-points of its own for the field's response, spin-polarised): 32 min on 32 vCPUs (Intel Xeon).", "Together these used 60 vCPU-hours."]}}